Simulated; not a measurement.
{"formula": "NaPb2BiSe4", "space_group": "P2/m", "property": "effective masses", "method": {"name": "r²SCAN+rVV10 without spin–orbit coupling or phonons, as the bare bands' conductivity masses, averaged over each edge's carriers at 300 K", "program": "The DFT code and BoltzTraP2 26.3.1", "known_error": "In our tests on two lead chalcogenides, of whose gaps spin–orbit coupling takes much, masses without it were about four times the measured ones or more."}, "notes": ["A carrier's mass is the harmonic mean over directions.", "The distance to the next band is the least at one k-point, among the states within 0.1 eV of the edge.", "Coordinates of k are in the reciprocal axes of the conventional cell.", "The remaining notes are on the crystal's structure and ground state.", "Without spin–orbit coupling, the gap in r²SCAN+rVV10 of a compound of Pb, Bi or Po can be far wider than the real one, as it is in PbTe and Bi₂Te₃.", "With spin–orbit coupling a gap in r²SCAN+rVV10 is usually too narrow, so it needn't be nearer the real one than the gap without."], "caution": "Some of these results are doubtful; see the notes after them.", "structure": {"cell": {"a": 7.347, "b": 4.265, "c": 7.373, "beta": 108.75}, "sites": [["Na", "1a", 0, 0, 0], ["Pb", "1e", 0.5, 0.5, 0], ["Pb", "1g", 0.5, 0, 0.5], ["Bi", "1f", 0, 0.5, 0.5], ["Se", "2m", 0.2361, 0, 0.747], ["Se", "2n", 0.2411, 0.5, 0.2502]], "relaxed_in": "r²SCAN+rVV10", "starting_structure": "a calculated one from the Alexandria database"}, "values": {"electron_mass_mₑ": 0.13, "electron_masses_by_direction_mₑ": {"along b": 0.099, "along [101]": 0.1, "along [10−1]": 0.44}, "electron_density_of_states_mass_mₑ": 0.16, "effective_density_of_conduction_states_at_300_K_per_cm3": 1.5e+18, "conduction_bottom_at": "Γ", "distance_to_the_next_conduction_band_eV": 0.49, "hole_mass_mₑ": 0.75, "hole_masses_by_direction_mₑ": {"at 15° from the normal to the bc plane": 0.43, "along b": 1.1, "at 15° from c": 1.3}, "hole_density_of_states_mass_mₑ": 1.4, "effective_density_of_valence_states_at_300_K_per_cm3": 4.2e+19, "valence_top_at": "zone-boundary point k = (0.5, 0, 0)", "distance_to_the_next_valence_band_eV": 0.7}, "ground_state": {"method": "r²SCAN+rVV10", "program": "dft", "energy_above_hull_meV_per_atom": 31, "magnetic_order": "none"}, "notes_on_the_results": {"notes": ["Spin–orbit coupling, which is left out, takes much of HSE06's gap, so the real masses may be far from these, and even several times lighter.", "Spin–orbit coupling may invert these bands, which would make these masses false.", "The remaining notes are on the crystal's structure and ground state.", "Spin–orbit coupling takes the ground state's density of states at the Fermi level from 0.00 to 0.02 per eV per atom."]}, "run_times": {"this_property": ["r²SCAN+rVV10 single point with band energies, 5 runs (8 atoms, 120 k-points): from 8 s (bands at 75 k-points) to 15 s (bands at 258 k-points) on 16 vCPUs, summing to 60 s.", "r²SCAN+rVV10 single point with band energies (8 atoms, 120 k-points, bands at 1 k-point): 16 s on 4 vCPUs (Intel Xeon).", "BoltzTraP2, band interpolation and Boltzmann transport (8 atoms, 3 bands, 582 irreducible k-points): 5 s on 4 vCPUs (Intel Xeon).", "Together these used 17 vCPU-minutes."]}}